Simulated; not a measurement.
{"formula": "C32H36Br2N4", "space_group": "P-1", "property": "Bader charges", "method": {"name": "r²SCAN+rVV10, with Bader's analysis of the density", "program": "our DFT code", "known_error": "In our tests on over 100 crystals, our DFT code's and VASP's mean charges of an element differed by 0.01 e in the median, and by about 0.3 e at most, in perchlorates, where our DFT code's match a calculation with all the electrons."}, "notes": ["Sites are numbered by element in the order of the structure's list, and are given only where an element's atoms differ by 0.05 e or more.", "A Bader charge is not an oxidation state: in a salt it's usually smaller, and in an alloy it also counts how the atoms share the space.", "Our own script averages the atoms' charges, and gives any maximum of the density on a bond between two like atoms of a non-metal or metalloid to those atoms."], "caution": "The crystal's structure or ground state is in some doubt; see the notes after the results.", "values": {"mean_charges_e": {"C": 0.12, "H": 0.05, "N": -1.31, "Br": -0.07}, "charges_of_unlike_sites_e": {"C1": 0.01, "C2": -0.02, "C3": 0.45, "C4": 0.5, "C5": 0.04, "C6": -0.02, "C7": 0.0, "C8": 0.04, "C9": 0.02, "C10": -0.02, "C11": 0.03, "C12": -0.12, "C13": -0.05, "C14": -0.02, "C15": 0.56, "C16": 0.47, "H1": -0.01, "H2": -0.01, "H3": 0.01, "H4": 0.01, "H5": 0.02, "H6": 0.02, "H7": 0.0, "H8": 0.05, "H9": 0.0, "H10": 0.05, "H11": 0.08, "H12": 0.01, "H13": 0.01, "H14": 0.03, "H15": 0.02, "H16": 0.55, "H17": 0.01, "H18": -0.01, "N1": -1.36, "N2": -1.27}, "mean_basin_volumes_Å3": {"C": 9.2, "H": 6.5, "N": 14.1, "Br": 33.9}}, "structure": {"cell": {"a": 5.19, "b": 10.454, "c": 12.898, "alpha": 72.72, "beta": 83.3, "gamma": 81.1}, "sites": [["C", "2i", 0.0302, 0.0906, 0.2368], ["C", "2i", 0.0539, 0.2982, 0.6306], ["C", "2i", 0.0688, 0.2393, 0.5422], ["C", "2i", 0.0656, 0.1232, 0.3357], ["C", "2i", 0.099, 0.705, 0.9192], ["C", "2i", 0.1037, 0.778, 0.628], ["C", "2i", 0.1032, 0.7273, 0.5402], ["C", "2i", 0.1191, 0.5513, 0.2492], ["C", "2i", 0.1528, 0.5942, 0.3492], ["C", "2i", 0.1591, 0.2823, 0.013], ["C", "2i", 0.1692, 0.8411, 0.8428], ["C", "2i", 0.2278, 0.9892, 0.2316], ["C", "2i", 0.2584, 0.2322, 0.6931], ["C", "2i", 0.3431, 0.4478, 0.2281], ["C", "2i", 0.3795, 0.9616, 0.3245], ["C", "2i", 0.3996, 0.1335, 0.6447], ["H", "2i", 0.0667, 0.4903, 0.7401], ["H", "2i", 0.0915, 0.6361, 0.8703], ["H", "2i", 0.1064, 0.6404, 0.1785], ["H", "2i", 0.1533, 0.2167, 0.9615], ["H", "2i", 0.1606, 0.5054, 0.421], ["H", "2i", 0.1909, 0.9084, 0.8912], ["H", "2i", 0.2037, 0.3808, 0.9605], ["H", "2i", 0.2627, 0.6489, 0.5333], ["H", "2i", 0.2582, 0.6597, 0.9728], ["H", "2i", 0.2638, 0.7325, 0.6792], ["H", "2i", 0.303, 0.2486, 0.7673], ["H", "2i", 0.3206, 0.238, 0.0651], ["H", "2i", 0.3232, 0.4201, 0.1544], ["H", "2i", 0.3442, 0.6305, 0.34], ["H", "2i", 0.3596, 0.8246, 0.7991], ["H", "2i", 0.3267, 0.0844, 0.499], ["H", "2i", 0.3507, 0.3555, 0.2961], ["H", "2i", 0.47, 0.5121, 0.7819], ["N", "2i", 0.2803, 0.1423, 0.554], ["N", "2i", 0.2772, 0.0453, 0.3852], ["Br", "2i", 0.29, 0.9066, 0.1186]], "relaxed_in": "r²SCAN+rVV10", "starting_structure": "a measured one from the Crystallography Open Database"}, "ground_state": {"method": "r²SCAN+rVV10", "program": "our DFT code", "energy_above_hull_meV_per_atom": 172, "magnetic_order": "none"}, "notes_on_the_results": {"notes": ["The remaining notes are on the crystal's structure and ground state.", "In our tests on crystals of molecules, so narrow a gap in r²SCAN+rVV10 was typically 25 to 40% narrower than HSE06's, which may itself be too narrow."]}, "run_times": {"this_property": ["Our DFT code, r²SCAN+rVV10 single point with Bader charges (74 atoms, 72 k-points): 38 s on 16 vCPUs (AMD EPYC)."]}}